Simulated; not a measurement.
{"material": "A free film of cubic (fluorite, Fm-3m) CeO2 with (110) faces, 9 layers of cations thick, at its crystal's own lattice, bare", "series": ["A free film of cubic (fluorite, Fm-3m) CeO2 with (110) faces, at its crystal's own lattice, bare. What changes is the thickness."], "method": "Plane-wave PAW DFT in VASP 6.6.1, with static nuclei and a 600 eV cutoff, on a neutral periodic film of Ce18O36 with 14 Å of vacuum and a dipole correction. It was cut from the crystal's r²SCAN+rVV10 structure (indexed on a cell of 5.427, 5.427 and 5.427 Å at 90.0°, 90.0° and 90.0°), with a face of 5.427 × 7.675 Å at 90.0°. Energies are on a 2×1 k-mesh that is shifted off Γ. Levels are on a 2×2 one with Γ, which can miss a band's edge, and so are HSE06's energies, as differences from r²SCAN+rVV10's. One-shot HSE06 is HSE06's energy and levels on r²SCAN+rVV10's orbitals, without self-consistency. There is no vibrational energy, substrate or electrode. The learned potential PET-MAD, with an electrostatic term of ours, relaxed 226 arrangements of a face on 1 cut between the layers of cations, with the inside held, and then 10 whole films. With its steps, r²SCAN+rVV10 relaxed 1 structure. No larger cell was searched, and no other phase unless the film fell into it. Every atom was free, with no symmetry. The other functionals' values are single points on that structure and on its crystal's. By our own marks, a film keeps its phase if at most a twentieth of its middle layers' bonds break, as few are new, and as vectors they lie within 0.35 Å of the crystal's on average. A bond that moves by over 1.2 Å counts as broken.", "known_errors": ["r²SCAN+rVV10's bare surface energies, as means over Wulff shapes, against 17 measured on oxides, nearly all by calorimetry on powders: 28% off on average (our mark is 25%), and 7 are too large in size; the changes between them are 79% off (mark 50%), and 37 of 49 go the right way. This missed our marks. The measurements disagree too: monoclinic ZrO2 has 3.45 J/m² by its heat of solution (Radha et al., 2009), and 1.93 by that of adsorbing water (Drazin and Castro, 2015).", "r²SCAN+rVV10's shifts of the outer atoms, against 18 from diffraction on TiO2, Al2O3, MgO and ZnO: 64% off on average (our mark is 40%), and 12 are too large in size; 16 of 18 have the right sign. This missed our marks.", "The crystals' ionisation energies in HSE06, one-shot or self-consistent, against 9 from photoemission on oxides and GaN: 7% off on average (our mark is 10%), and 3 are too large in size; the changes between them are 71% off (mark 50%), and 24 of 27 go the right way. This missed our marks.", "A search with twice the effort, from another seed, found a lower form, by over 0.02 J/m², in 0 of 40 bare films that keep their phase. The largest gain was 0.00 J/m², or 0% of their mean surface energy.", "The records give the forms so found, but a film with no such start may have missed as much.", "In PBEsol, Quantum ESPRESSO's energies for each area differ from VASP's by 1.1% on average, in 82 of our bare films.", "On average over the 20 of our bare CeO2 films that had both, one-shot HSE06 differs from self-consistent HSE06 by 1.1% in the energy for each area, -0.05 eV (-0.7%) in the ionisation energy and +1.02 eV (+32.1%) in the gap."], "thickness_at_the_crystal's_density_nm": 1.73, "r²SCAN+rVV10_phase": "Of the 80 bonds that its middle has as cut, it has broken 0, and it has made 0 new. As vectors they lie 0.03 Å from the crystal's. The coordination there is 8.0. So it keeps its phase.", "energies": {"about": "The film's energy over that of its crystal, for the area of its two faces, so it's their mean.", "surface_energy_J_per_m2": {"r²SCAN+rVV10": 1.437, "r²SCAN": 1.219, "PBEsol": 1.156, "LDA": 1.343, "one-shot HSE06": 1.166, "spread_as_percent_of_the_main_value": 20}, "the_compound's_usual_phase": "cubic (fluorite, Fm-3m)", "the_film's_energy_over_that_phase's_crystal_meV_per_cation": {"r²SCAN+rVV10": 415.0, "r²SCAN": 352.1, "PBEsol": 333.9, "LDA": 387.9, "one-shot HSE06": 336.9}}, "r²SCAN+rVV10_stress": {"about": "The film's stress beyond its crystal's, as the mean of its two faces. It's positive where a face would shrink, and x is along the cell's first axis.", "surface_stress_N_per_m": {"xx": -0.58, "yy": 3.56, "xy": 0.01}}, "levels_eV": {"the_top's_vacuum_over_the_bottom's": {"r²SCAN+rVV10": 0.0, "r²SCAN": 0.0, "PBEsol": 0.0, "LDA": 0.0}, "about_the_edges": "Against the vacuum beside each face. The film's own edges are its last filled and first empty levels, wherever in the film they lie. The crystal's edges are those of the bulk, placed by the mean potential at the middle layers' cations, so they leave out surface states and confinement.", "the_film's_own_edges": {"r²SCAN+rVV10": {"top": {"ionisation_energy": 5.09, "electron_affinity": 3.32}, "bottom": {"ionisation_energy": 5.09, "electron_affinity": 3.32}, "gap": 1.77}, "one-shot HSE06": {"top": {"ionisation_energy": 5.67, "electron_affinity": 1.61}, "bottom": {"ionisation_energy": 5.67, "electron_affinity": 1.6}, "gap": 4.06}}, "the_crystal's_edges": {"r²SCAN+rVV10": {"top": {"ionisation_energy": 5.5, "electron_affinity": 3.32}, "bottom": {"ionisation_energy": 5.5, "electron_affinity": 3.32}, "gap": 2.18}, "one-shot HSE06": {"top": {"ionisation_energy": 6.03, "electron_affinity": 1.6}, "bottom": {"ionisation_energy": 6.03, "electron_affinity": 1.6}, "gap": 4.44}}}, "r²SCAN+rVV10_structure": {"about": "Coordinations are Hoppe's effective ones, with their weighted bond lengths. An anion's charge is Bader's, with its hydrogens'. A face's anions are those down to 1.2 Å under its outer layer of cations.", "space_group_within_0.05_A": "Pmmm", "its_cut_leaves_two_like_faces": true, "the_crystal": {"coordination": 8.0, "bond_A": 2.35, "bader_charge_e": 2.38, "anions": ["8 O on 4 cations at 2.35 Å, -1.19 e"]}, "layers_of_cations_from_the_top": {"coordination": [5.9, 7.9, 8.0, 8.0, 8.0, 8.0, 8.0, 7.9, 5.9], "bond_A": [2.274, 2.351, 2.348, 2.351, 2.349, 2.351, 2.348, 2.351, 2.274], "bader_charge_e": [2.31, 2.38, 2.38, 2.39, 2.38, 2.39, 2.38, 2.38, 2.31]}, "spacings_between_them_A": [1.663, 2.044, 1.872, 1.932, 1.932, 1.871, 2.044, 1.663], "their_changes_from_the_crystal's_percent": [-13.3, 6.6, -2.5, 0.7, 0.7, -2.5, 6.6, -13.3], "each_face's_anions_and_any_foreign_ones_inside": {"top": ["4 O on 3 cations at 2.31 Å, -1.16 e"], "bottom": ["4 O on 3 cations at 2.31 Å, -1.16 e"]}, "cell_A": [[5.427, 0.0, 0.0], [0.0, 7.675, 0.0], [0.0, 0.0, 29.3]], "fractional_positions": {"O": "0.7635 0.7500 0.7608; 0.7635 0.2498 0.7608; 0.2376 0.2499 0.7608; 0.2376 0.7497 0.7608; 0.7516 0.4999 0.6965; 0.2490 0.9998 0.6965; 0.7515 0.9999 0.6965; 0.2491 0.4998 0.6965; 0.7508 0.2499 0.6311; 0.7508 0.7499 0.6311; 0.2500 0.7500 0.6311; 0.2500 0.2499 0.6311; 0.2502 0.4999 0.5654; 0.7504 0.0000 0.5654; 0.2502 0.9999 0.5654; 0.7504 0.4999 0.5654; 0.7505 0.7500 0.5000; 0.2503 0.2500 0.5000; 0.7505 0.2499 0.5000; 0.2503 0.7500 0.5000; 0.2504 0.0000 0.4346; 0.7505 0.5000 0.4346; 0.2504 0.5000 0.4345; 0.7505 0.0000 0.4345; 0.2502 0.7501 0.3689; 0.2502 0.2500 0.3689; 0.7510 0.2501 0.3689; 0.7510 0.7500 0.3689; 0.2495 0.5000 0.3035; 0.7519 0.0001 0.3035; 0.2494 0.0000 0.3035; 0.7520 0.5001 0.3035; 0.7637 0.7502 0.2392; 0.2378 0.2501 0.2392; 0.7638 0.2500 0.2392; 0.2378 0.7499 0.2392", "Ce": "0.0003 0.9999 0.7563; 0.0005 0.4999 0.7563; 0.5004 0.2499 0.6996; 0.5004 0.7499 0.6996; 0.0004 0.4999 0.6298; 0.0004 0.9999 0.6298; 0.5004 0.7499 0.5659; 0.5004 0.2499 0.5659; 0.0004 0.5000 0.5000; 0.0004 0.0000 0.5000; 0.5005 0.2500 0.4341; 0.5005 0.7500 0.4341; 0.0006 0.5000 0.3702; 0.0006 0.0000 0.3702; 0.5007 0.7501 0.3004; 0.5007 0.2501 0.3004; 0.0009 0.5002 0.2437; 0.0006 0.0002 0.2437"}}, "run_times": ["a crystal's r²SCAN+rVV10 relaxation in VASP, with steps from PET-MAD (12 atoms): 352 s on 16 vCPUs (AMD EPYC).", "a search of the faces with the learned potential PET-MAD, 2 runs (54 atoms): 198 to 363 s each on 16 vCPUs (AMD EPYC, Intel Xeon).", "a film's r²SCAN+rVV10 relaxation in VASP, with steps from PET-MAD (54 atoms): 1,359 s on 16 vCPUs (AMD EPYC).", "a film's single points in VASP, in r²SCAN+rVV10, r²SCAN, PBEsol and the LDA, with Bader's charges by critic2 (54 atoms): 1,333 s on 16 vCPUs (AMD EPYC).", "a film's one-shot HSE06 single point in VASP, after one in r²SCAN+rVV10 (54 atoms): 1,322 s on 16 vCPUs (AMD EPYC).", "a crystal's single points in VASP, in r²SCAN+rVV10, r²SCAN, PBEsol and the LDA, with Bader's charges by critic2 (12 atoms): 156 s on 8 vCPUs (AMD EPYC).", "a crystal's one-shot HSE06 single point in VASP, after one in r²SCAN+rVV10, 2 runs (12 atoms): 147 to 158 s each on 8 vCPUs (AMD EPYC).", "a crystal's single points in VASP, in r²SCAN+rVV10, r²SCAN, PBEsol and the LDA, with Bader's charges by critic2 (12 atoms): 230 s on 16 vCPUs (AMD EPYC)."]}